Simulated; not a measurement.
{"formula": "Mg(HSeO3)2·4H2O", "space_group": "C2/c", "property": "electric field gradients and quadrupole couplings", "method": {"name": "r²SCAN+rVV10", "program": "dft", "known_error": "In our tests on 74 crystals, 83 quadrupole couplings of various elements lay typically 10% from the measured ones, and within 25% four times in five, though small ones can be far off."}, "notes": ["The gradients are for atoms at rest. Vzz is the tensor's principal value of largest size. A coupling is the size of eQVzz/h, for the isotope's tabulated quadrupole moment Q (Stone, IAEA, INDC(NDS)-0833, 2021). A site's number counts its element's sites in the structure's order.", "Our tests had no ²H. Where water or a CH₃, NH₃ or NH₄ group turns, a measured coupling is an average, and can be far smaller.", "The remaining notes are on the crystal's structure and ground state.", "The gap in r²SCAN+rVV10 is typically 20 to 30% too narrow, by our tests."], "caution": "Some of these results are doubtful; see the notes after them.", "values": {"sites": {"Mg": {"Vzz_1e21_V_per_m2": -0.97, "asymmetry": 0.67, "Vzz_axis": "along b (towards a neighbouring O)", "isotope": "25Mg", "quadrupole_coupling_size_MHz": 4.68, "highest_NQR_line_MHz": 1.31}, "H1": {"Vzz_1e21_V_per_m2": 3.32, "asymmetry": 0.15, "isotope": "2H", "quadrupole_coupling_size_MHz": 0.23, "highest_NQR_line_MHz": 0.181}, "H2": {"Vzz_1e21_V_per_m2": 3.13, "asymmetry": 0.14, "isotope": "2H", "quadrupole_coupling_size_MHz": 0.217, "highest_NQR_line_MHz": 0.17}, "H3": {"Vzz_1e21_V_per_m2": 3.46, "asymmetry": 0.12, "isotope": "2H", "quadrupole_coupling_size_MHz": 0.239, "highest_NQR_line_MHz": 0.186}, "H4": {"Vzz_1e21_V_per_m2": 2.57, "asymmetry": 0.14, "isotope": "2H", "quadrupole_coupling_size_MHz": 0.178, "highest_NQR_line_MHz": 0.14}, "H5": {"Vzz_1e21_V_per_m2": 3.1, "asymmetry": 0.14, "isotope": "2H", "quadrupole_coupling_size_MHz": 0.214, "highest_NQR_line_MHz": 0.168}, "Se": {"Vzz_1e21_V_per_m2": -36.2, "asymmetry": 0.34}, "O1": {"Vzz_1e21_V_per_m2": -13.6, "asymmetry": 0.75, "isotope": "17O", "quadrupole_coupling_size_MHz": 8.39, "highest_NQR_line_MHz": 2.31}, "O2": {"Vzz_1e21_V_per_m2": -12.8, "asymmetry": 0.8, "isotope": "17O", "quadrupole_coupling_size_MHz": 7.89, "highest_NQR_line_MHz": 2.16}, "O3": {"Vzz_1e21_V_per_m2": 14.3, "asymmetry": 0.09, "isotope": "17O", "quadrupole_coupling_size_MHz": 8.85, "highest_NQR_line_MHz": 2.65}, "O4": {"Vzz_1e21_V_per_m2": 14.2, "asymmetry": 0.23, "isotope": "17O", "quadrupole_coupling_size_MHz": 8.78, "highest_NQR_line_MHz": 2.61}, "O5": {"Vzz_1e21_V_per_m2": -12.1, "asymmetry": 0.83, "isotope": "17O", "quadrupole_coupling_size_MHz": 7.51, "highest_NQR_line_MHz": 2.04}, "O6": {"Vzz_1e21_V_per_m2": -12.9, "asymmetry": 0.94, "isotope": "17O", "quadrupole_coupling_size_MHz": 7.96, "highest_NQR_line_MHz": 2.13}}}, "structure": {"cell": {"a": 14.54, "b": 7.403, "c": 10.939, "beta": 126.89}, "sites": [["Mg", "4e", 0, 0.0313, 0.25], ["H", "8f", 0.0596, 0.3809, 0.3328], ["H", "8f", 0.0618, 0.3195, 0.8316], ["H", "8f", 0.176, 0.4317, 0.064], ["H", "8f", 0.1792, 0.2291, 0.2272], ["H", "8f", 0.2323, 0.4878, 0.9834], ["Se", "8f", 0.1377, 0.135, 0.6131], ["O", "4e", 0, 0.3031, 0.25], ["O", "4e", 0, 0.7581, 0.25], ["O", "8f", 0.1129, 0.037, 0.1898], ["O", "8f", 0.1398, 0.0339, 0.4782], ["O", "8f", 0.1579, 0.4687, 0.9658], ["O", "8f", 0.2108, 0.3545, 0.2399]], "relaxed_in": "r²SCAN+rVV10", "starting_structure": "a calculated one from the Materials Project"}, "ground_state": {"method": "r²SCAN+rVV10", "program": "dft", "energy_above_hull_meV_per_atom": 0, "magnetic_order": "none"}, "notes_on_the_results": {"notes": ["Where the asymmetry is near 1, Vzz's sign and axis say little."]}, "run_times": {"this_property": ["r²SCAN+rVV10 single point with electric field gradients (46 atoms, 96 k-points): 26 s on 16 vCPUs (AMD EPYC)."]}}